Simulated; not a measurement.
{"formula": "NaScP2S6", "space_group": "Fdd2", "property": "large polarons", "method": {"name": "r²SCAN, by Fröhlich's model and Feynman's solution of it, from the band masses, the Born charges and the vibrations at Γ", "program": "dft", "known_error": "In our tests on six simple semiconductors and halides, the electrons' coupling lay within 20% of the value that follows from measurements in five (listed by Devreese, arXiv:cond-mat/0004497) and was half of it in CuCl (whose measured phonon we took from memory), and holes, edges of d or f bands and compounds of Pb, Bi or Po weren't tested."}, "notes": ["Masses are in electron masses, at the polar phonons' energy from each band edge, and α is the Fröhlich coupling. The model leaves out short-range forces, which can trap a carrier whatever its α.", "Here k is in the reciprocal vectors of the cell that is given.", "The remaining notes are on the crystal's structure and ground state.", "The gap in r²SCAN is typically 20 to 30% too narrow, by our tests."], "values": {"electron_frohlich_coupling": 2.9, "electron_polaron_binding_meV": 111, "electron_polaron_mass_m_e": null, "hole_frohlich_coupling": null, "hole_polaron_binding_meV": null, "hole_polaron_mass_m_e": null, "mean_longitudinal_polar_phonon_meV": 37}, "structure": {"cell": {"a": 8.277, "b": 11.262, "c": 21.775}, "sites": [["Na", "8a", 0, 0, 0], ["Sc", "8a", 0, 0, 0.3351], ["P", "16b", 0.1093, 0.4421, 0.6731], ["S", "16b", -0.0024, 0.2712, 0.8489], ["S", "16b", 0.0259, 0.2356, 0.5026], ["S", "16b", 0.0258, 0.2733, 0.667]], "relaxed_in": "r²SCAN", "starting_structure": "a calculated one from the Open Quantum Materials Database"}, "ground_state": {"method": "r²SCAN", "program": "dft", "energy_above_hull_meV_per_atom": 0, "magnetic_order": "none"}, "notes_on_the_results": {"notes": ["ε∞ is 4.24 and ε₀ is 7.10, and 1/ε∞ − 1/ε₀, as a mean over directions, is 0.0943. The longitudinal polar modes that screen most lie between 19 and 75 meV. One mean stands for them only roughly.", "Electrons, at Γ: the conductivity mass is 2.1, and α uses ⟨√m⟩² = 2.4. Summed over the polar modes, α is 2.90, and with a mean phonon of 37 meV the length √(ħ/2mω) is 6.6 Å. The polaron is bound by 111 meV, and its mass is 4.9. With the band's anisotropy, the coupling adds to the polaron's mass, to first order, as α = 3.95 would in a round band. By direction and band, the masses run from about 0.82 to 20 or more, so one mass stands for them only roughly. The band is no ellipsoid, and by a rough estimate its warping could change the polaron's mass by over a fifth. So the polaron's mass counts as no value.", "Holes, at a point near k = (0.44, 0.28, 0): the conductivity mass is 3.2, and α uses ⟨√m⟩² = 3.4. Summed over the polar modes, α is 3.47, and with a mean phonon of 37 meV the length √(ħ/2mω) is 5.5 Å. The polaron is bound by 135 meV, and its mass is 8.4. With the band's anisotropy, the coupling adds to the polaron's mass, to first order, as α = 4.34 would in a round band. By direction and band, the masses run from about 1.5 to 21 or more, so one mass stands for them only roughly. So heavy a carrier, with so short a length, may really be a small polaron, which this model doesn't describe. The conductivity mass and the polaron's mass are unsure, since they depend on how the band is interpolated and averaged between the calculated directions. The band is no ellipsoid, and by a rough estimate its warping could change the polaron's mass by over a fifth. None of these numbers for the holes counts as a value, since in some directions their band turns back short of the energy at which its mass is fitted, so that the fitted masses jump from one direction to the next, and since in r²SCAN another valley at a point near k = (0, 0.87, 0), or a flat stretch of the band, lies within 0.05 eV of their edge, and the model leaves that out.", "Each band within 0.12 eV of an edge is calculated out to 0.4 Å⁻¹ from it, and interpolated smoothly between the calculated directions. The conductivity mass is from the carriers' mean squared speed in those bands, by Boltzmann's weights. Their kT is set to two fifths of the phonons' energy, so that a parabolic band's current would be carried at that energy.", "For the coupling and the range of masses, a band is taken as a parabola in each direction, which understates α and the polaron's mass where it flattens further out. Where it doesn't reach the phonons' energy, the parabola is fitted where it comes nearest to that, and is rough. In the coupling, a split-off band counts by its Boltzmann factor at 300 K, or is left out if it's over 0.04 eV away and flat in some direction. A polaron's mass is the conductivity mass times the factor that Feynman's whole solution gives for the ellipsoid that best fits its band."]}, "run_times": {"this_property": ["r²SCAN DFPT Γ-point phonons, permittivity and Born charges with their ground state (20 atoms, 24 k-points, further k-points of its own for the field's response): 56 s on 16 vCPUs (AMD EPYC).", "r²SCAN single point with band energies, 2 runs (20 atoms, 24 k-points): 21 s (bands at 56 k-points) and 23 s (bands at 196 k-points) on 16 vCPUs (AMD EPYC).", "r²SCAN single point with band energies, 2 runs (20 atoms, 24 k-points): 19 s (bands at 11 k-points) and 25 s (bands at 15 k-points) on 4 vCPUs (AMD EPYC).", "Together these used 30 vCPU-minutes."]}}